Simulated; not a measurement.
{"formula": "Ta2O5", "space_group": "C2/c", "property": "point defect", "of": {"defect": "interstitial Li"}, "method": {"name": "HSE06 supercell at one k-point, with the atoms relaxed from where r²SCAN left them after a search in PBEsol, and corrected for its size", "program": "VASP 6.6.1, with our DFT code for the band gap and the permittivities, and pydefect 0.10.1 for the correction", "known_error": "This sort of defect wasn't checked systematically, but donors' levels deeper than 0.1 eV were 0.3 eV from measured ones on average, and anion vacancies' 0.5 eV; those tests had no relaxation in the hybrid."}, "notes": ["Charges from +1 to −1 were calculated, in a supercell of 70 atoms whose images lie 9.7 Å apart. There, at one mean-value k-point, away from Γ, VASP relaxed 17 defect structures with PBEsol, and then, with r²SCAN, the best at each charge that the defect held. A relaxation stops, often at its first step in the second functional, once it is predicted to gain under 4 meV more in the first or 8 meV in the second, and that gain is counted. One that runs out of steps may have up to 50 meV left. The size correction (after Kumagai and Oba) uses a static permittivity of 20 to 47 by axis.", "Only its likeliest places were calculated, so a lower one may have been missed. Only the nearest neighbours are listed, so longer bonds may be left out.", "In such a compound of Ta, HSE06's gap may be too wide as well as too narrow, and the levels' depths err with it.", "The remaining notes are on the crystal's structure and ground state.", "In a wide-gap oxide of Ti, V, Nb, Ta, Mo or W, the gap in r²SCAN is typically 0 to 15% below the measured edge of absorption, by our tests."], "caution": "Some of these results are doubtful; see the notes after them.", "structure": {"cell": {"a": 12.82, "b": 4.867, "c": 5.534, "beta": 103.83}, "sites": [["Ta", "8f", 0.1403, 0.2463, 0.2653], ["O", "4e", 0, 0.1032, 0.25], ["O", "8f", 0.1103, 0.4452, 0.975], ["O", "8f", 0.2049, 0.0707, 0.6276]], "relaxed_in": "r²SCAN", "starting_structure": "a calculated one from the Open Quantum Materials Database"}, "values": {"host_band_gap_eV": 4.7, "stable_charges": [1, 0], "transition_levels": [{"charges": "+1/0", "above_valence_band_eV": null, "below_conduction_band_eV": null}]}, "ground_state": {"method": "r²SCAN", "program": "our DFT code", "energy_above_hull_meV_per_atom": 0, "magnetic_order": "none"}, "notes_on_the_results": {"notes": ["VASP then relaxed the perfect cell and three of the defect's structures in HSE06, on the same lattice. The perfect cell's atoms moved by up to 0.04 Å, which gained 0.08 eV, and the defect's structures were given the same moves beforehand. The valence-band top is the perfect cell's highest level, moved by r²SCAN's step from its k-point to the true top. The gap of 4.70 eV is HSE06's by our DFT code on r²SCAN's structure, plus the 0.01 eV by which relaxing widened it at the cell's k-point. These values leave out spin–orbit coupling, which narrows the ground state's gap by 0.04 eV.", "A carrier is widely spread in the hybrid. In so small a cell its exchange with itself and the size correction then make its level too deep, so that isn't settled.", "With r²SCAN, VASP also ran the states that are stable or nearly so in a larger supercell, of 168 atoms whose images lie 12.8 Å apart, but at a charge of 0, a carrier that was held in the first cell didn't stay localised there. So they all keep the first cell's energies, of which that state's is less sure than usual.", "As the Fermi level rises through the gap, the defect's charge goes from +1 to 0. (+1/0) isn't settled, and came out 4.54 eV above the valence-band top and 0.17 eV below the conduction-band bottom. No negative state was found to be stable in the gap.", "Counting from the valence-band top, the study from r²SCAN's energies, in HSE06's gap of 4.69 eV on r²SCAN's structure, has (+1/0) shallow, about 0.03 eV from the conduction-band bottom by a hydrogen-like model.", "At a charge of +1, it has 5 O at 1.94 to 2.26 Å. At a charge of 0, with one unpaired electron and 46% of the atoms' spin on four Ta, it has 5 O at 1.93 to 2.28 Å.", "The defect's own relaxation in HSE06 gained 0.00 eV at +1 and 0.34 eV at 0. At a charge of 0 a carrier has a wide orbital, which in so small a cell gains up to 0.16 eV too much by exchange with itself, so it may be bound that much less.", "The following capture's numbers are only for information, and aren't settled, since its level isn't. At a charge of 0 the defect can capture a hole from the valence-band top, which frees 4.54 eV. The atoms then move, by 0.9 amu^½ Å in mass-weighted distance, and give 0.32 eV to phonons, so the emission peaks at 4.21 eV. Of that relaxation, 0.25 eV is the correction for the cell's size, mostly for the ions' polarisation beyond it. The motion and its forces are only those within the cell. They relax too little within the cell for the phonons' energy to be told from noise, but by a classical estimate the band is 0.31 eV wide at half its height at 300 K. As it came, that energy is 74 meV, for a Huang–Rhys factor of 4.4, which is only for information. The two states' parabolas cross 13.7 eV up, which is the classical barrier to capture without light. Any error in HSE06's gap passes into these energies.", "These further numbers aren't settled. Another state at a charge of 0 isn't counted, since some of the charge is in a band. If it is counted, then by HSE06's own states, at +1 and 0, (+1/0) lies 0.17 eV below the conduction-band bottom. The energy of so spread an electron depends on the cell. At its one k-point, the perfect crystal's lowest empty level lies 0.10 eV above the conduction-band bottom, and the electron gains up to 0.16 eV by exchange with itself."]}, "run_times": {"this_property": ["Our DFT code, r²SCAN single point (14 atoms, 60 k-points): 4 s on 4 vCPUs (AMD EPYC).", "Our DFT code, HSE06 single point with band energies (14 atoms, 36 k-points, bands at 7 k-points): 61 s on 16 vCPUs (AMD EPYC).", "Our DFT code, r²SCAN single point with band energies (14 atoms, 120 k-points, bands at 4 k-points): 8 s on 4 vCPUs (AMD EPYC).", "Our DFT code, r²SCAN DFPT Γ-point phonons, permittivity and Born charges with their ground state (14 atoms, 60 k-points, 60-point k-mesh for the density and further k-points of its own for the field's response): 23 s on 16 vCPUs (AMD EPYC).", "pydefect, finite-size charge corrections, 27 runs: 1 to 5 s each on 4 vCPUs, summing to 61 s.", "Its runs, timed or not, include those on the perfect crystal, and the semilocal search for the defect's structures."]}}